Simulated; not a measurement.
{"conductor": "CuAl2 (θ phase)", "space_group": "I4/mcm (140)", "shape": "a free-standing (110) film with both faces ending in Al that, as cut, lies 1.35 Å above the next layer, of Al", "atoms_in_the_bare_cut's_repeat": "Al6Cu2", "nominal_thickness_nm_at_r²SCAN's_lattice": 0.57, "series": ["The (110) films of CuAl2 (θ phase) with both faces ending in Al that, as cut, lies 1.35 Å above the next layer, of Al"], "about": "The ballistic conductance counts the channels that are open along the current, with the atoms at rest. It's the most that this perfect periodic structure could pass, with ideal contacts, and isn't a resistivity: a real line conducts far less once it's longer than a mean free path, and roughness can scatter its surface's states most.", "method": "Plane-wave PAW DFT in VASP, in r²SCAN, PBEsol and RPBE, at 450 eV, with the datasets Al and Cu, about 15 Å of vacuum and no dipole correction. The structure is r²SCAN's, and in PBEsol and RPBE it's scaled evenly to that method's own bulk volume, without being relaxed again. The self-consistent run, which gives the work function, has a Gaussian smearing of 0.06 eV, and k-points that span 60 Å or more. In its fixed potential we took the bands and their slopes at 912 k-points in r²SCAN, on a mesh that is 3 times as fine near the Fermi level. Our own script then continued each level linearly across its cell of that mesh, found the chemical potential at 300 K, and averaged the number of open channels over the electrons' energies. The bulk's values are calculated likewise, along the same direction. The nominal thickness is that of a layer that holds the conductor's atoms at the bulk's mean volume for an atom. The excess energy is at 0 K, over as much of the bulk crystal as its atoms make, with the rest as Al metal. That is a lower bound, as the conductor may form a richer compound before it can stand beside that element. 1 fΩ m² is 10⁻¹⁵ Ω m², and one quantum is 77.5 µS.", "structure_found_by": "It's a flat cut through the crystal. It keeps r²SCAN's bulk lattice along its plane, in the shortest repeat. PBEsol relaxed all its atoms, both as cut and from a shaken start with no symmetry. The shaken one ended no lower, to within 5 meV, so r²SCAN then relaxed the other. Longer repeats and other packings weren't searched, so it needn't be the lowest form, and a real film might reconstruct or break up. r²SCAN's relaxation has 0.1 eV of smearing, and k-points that span 40 Å or more. With those it also tried a start with parallel moments and one with mixed signs. No moment of 0.1 μB stayed that lowers the cell by 3 meV, so the final runs start with no spin.", "tests": "Our sums gave free electrons' exact conductance within 1% in one, two and three dimensions, but they can miscount at a node or a small gap, usually upwards, unless the mesh there is very fine. Several metals' bulk conductances are within about 1% of those that a second code, our DFT code, gave by another method, and CoSi's and CuAl2's within 3%. A finer mesh moved most tested bulks' by at most about 1%. In seven films, of Cu, Ru, Mo, NiAl, MoP, CoSi and NbAs, a cutoff of 600 eV, 5 Å more vacuum, denser k-points or a finer mesh for the bands moved r²SCAN's conductance by at most 1.1%, its excess energy by 0.4% and its work function by 0.03 eV (0.7%). ", "lab_check": "The conductance hasn't been checked against measurements. The work functions missed our check, on 24 clean faces of ten elements, in films of 1.5 nm or more, against Derry, Kern and Worth's recommended values (as arXiv:1902.07811 quotes them). On average r²SCAN's were 0.28 eV (5.9%) off, PBEsol's 0.20 eV (4.2%) and RPBE's 0.41 eV (8.7%), mostly too low, where our mark was 5%. Their changes between faces were 38 to 43% off, against a mark of 35%, though about 89% had the right sign.", "results": {"r²SCAN": {"ballistic_conductance_along": {"[001]": {"in_quanta_of_2e2_over_h_per_nm_of_width": 6.31, "per_area_of_the_cross_section_per_fOhm_m2": 0.864, "the_bulk's_per_fOhm_m2": 1.11, "over_the_bulk's": 0.775, "quanta_with_the_chemical_potential_shifted_by_eV": {"-0.2": 4.41, "-0.1": 4.73, "+0.1": 6.32, "+0.2": 6.46}, "conductivity_over_the_bulk's_if_all_states_had_one_lifetime": 0.425}, "[1-1-1]": {"in_quanta_of_2e2_over_h_per_nm_of_width": 7.21, "per_area_of_the_cross_section_per_fOhm_m2": 0.988, "the_bulk's_per_fOhm_m2": 0.955, "over_the_bulk's": 1.03, "quanta_with_the_chemical_potential_shifted_by_eV": {"-0.2": 6.81, "-0.1": 6.53, "+0.1": 6.63, "+0.2": 6.11}, "conductivity_over_the_bulk's_if_all_states_had_one_lifetime": 0.661}}, "density_of_states_at_the_chemical_potential_per_eV_and_atom_of_the_conductor": 0.613, "the_bulk's_density_of_states": 0.309, "work_function_eV": 4.48, "excess_energy_eV_per_atom": 0.353, "excess_energy_per_nominal_surface_J_m2": 1.11}, "PBEsol": {"lengths_scaled_by": 1.0025, "ballistic_conductance_along": {"[001]": {"in_quanta_of_2e2_over_h_per_nm_of_width": 6.81, "per_area_of_the_cross_section_per_fOhm_m2": 0.932, "the_bulk's_per_fOhm_m2": 1.14, "over_the_bulk's": 0.815, "quanta_with_the_chemical_potential_shifted_by_eV": {"-0.2": 4.46, "-0.1": 5.14, "+0.1": 6.69, "+0.2": 6.95}, "conductivity_over_the_bulk's_if_all_states_had_one_lifetime": 0.458}, "[1-1-1]": {"in_quanta_of_2e2_over_h_per_nm_of_width": 7.84, "per_area_of_the_cross_section_per_fOhm_m2": 1.07, "the_bulk's_per_fOhm_m2": 0.983, "over_the_bulk's": 1.09, "quanta_with_the_chemical_potential_shifted_by_eV": {"-0.2": 6.91, "-0.1": 7.01, "+0.1": 7.14, "+0.2": 6.58}, "conductivity_over_the_bulk's_if_all_states_had_one_lifetime": 0.737}}, "density_of_states_at_the_chemical_potential_per_eV_and_atom_of_the_conductor": 0.652, "the_bulk's_density_of_states": 0.327, "work_function_eV": 4.42, "excess_energy_eV_per_atom": 0.374, "excess_energy_per_nominal_surface_J_m2": 1.17}, "RPBE": {"lengths_scaled_by": 1.0202, "ballistic_conductance_along": {"[001]": {"in_quanta_of_2e2_over_h_per_nm_of_width": 6.53, "per_area_of_the_cross_section_per_fOhm_m2": 0.878, "the_bulk's_per_fOhm_m2": 1.13, "over_the_bulk's": 0.778, "quanta_with_the_chemical_potential_shifted_by_eV": {"-0.2": 4.52, "-0.1": 5.31, "+0.1": 6.69, "+0.2": 6.91}, "conductivity_over_the_bulk's_if_all_states_had_one_lifetime": 0.462}, "[1-1-1]": {"in_quanta_of_2e2_over_h_per_nm_of_width": 7.43, "per_area_of_the_cross_section_per_fOhm_m2": 0.999, "the_bulk's_per_fOhm_m2": 0.971, "over_the_bulk's": 1.03, "quanta_with_the_chemical_potential_shifted_by_eV": {"-0.2": 6.82, "-0.1": 6.93, "+0.1": 7.14, "+0.2": 6.58}, "conductivity_over_the_bulk's_if_all_states_had_one_lifetime": 0.72}}, "density_of_states_at_the_chemical_potential_per_eV_and_atom_of_the_conductor": 0.611, "the_bulk's_density_of_states": 0.335, "work_function_eV": 4.28, "excess_energy_eV_per_atom": 0.31, "excess_energy_per_nominal_surface_J_m2": 0.94}}, "agreement_on_the_conductance_per_area": {"[001]": {"range_across_methods_as_percent_of_their_mean": 8, "it_is": "below the bulk's in every method"}, "[1-1-1]": {"range_across_methods_as_percent_of_their_mean": 8, "it_is": "within 3% of the bulk's in at least one method"}}, "inside_the_film": {"about": "In r²SCAN. The shares of the conductance along [001] weigh each state by its projections on the atoms' spheres, which favour d orbitals.", "layers": 5, "spacings_of_the_top_layers_in_the_bulk_and_here_A": [[1.349, 1.351], [0.77, 0.772], [0.77, 0.772]], "percent_of_the_conductance_by_layer_from_the_top": [["Al2", 19.5], ["Al", 6.4], ["Cu2", 48.2], ["Al", 6.4], ["Al2", 19.5]]}, "structure_in_r²SCAN": {"repeat_A": [[4.7938, 0.0, 0.0], [2.3969, 4.2391, 0.0]], "currents'_directions": {"[001]": [1.0, 0.0, 0.0], "[1-1-1]": [0.492, -0.87, 0.0]}, "atoms_A": [["Al", 2.397, 3.449, 7.477], ["Al", 2.397, 0.79, 7.477], ["Al", 4.794, 2.12, 8.828], ["Cu", 5.992, 4.239, 9.6], ["Cu", 3.595, 4.239, 9.6], ["Al", 2.397, 2.12, 10.372], ["Al", 4.794, 3.449, 11.723], ["Al", 0.0, 0.79, 11.723]]}, "run_times": ["r²SCAN relaxation of a bulk crystal, in VASP, 4 runs (1 to 6 atoms): 12 to 274 s each on 16 vCPUs (AMD EPYC).", "r²SCAN bands of a bulk crystal, in VASP (6 atoms): 454 s on 32 vCPUs (AMD EPYC).", "PBEsol relaxation of a bulk crystal, in VASP, 4 runs (1 to 6 atoms): 6 to 126 s each on 16 vCPUs (AMD EPYC).", "PBEsol bands of a bulk crystal, in VASP (6 atoms): 163 s on 32 vCPUs (AMD EPYC).", "RPBE relaxation of a bulk crystal, in VASP, 4 runs (1 to 6 atoms): 6 to 134 s each on 16 vCPUs (AMD EPYC).", "RPBE bands of a bulk crystal, in VASP (6 atoms): 176 s on 32 vCPUs (Intel Xeon).", "PBEsol relaxation of a film, in VASP, 2 runs (8 atoms): 101 to 494 s each on 16 vCPUs (AMD EPYC).", "r²SCAN relaxation of a film, in VASP (8 atoms): 445 s on 16 vCPUs (AMD EPYC).", "r²SCAN single point of a film, in VASP, 2 runs (8 atoms): 311 to 768 s each on 16 vCPUs (AMD EPYC, Intel Xeon).", "r²SCAN bands of a film, in VASP (8 atoms): 3,696 s on 16 vCPUs (Intel Xeon).", "r²SCAN single point of a bulk crystal, in VASP, 2 runs (1 to 6 atoms): 20 to 382 s each on 16 vCPUs (AMD EPYC).", "PBEsol bands of a film, in VASP (8 atoms): 1,543 s on 16 vCPUs (Intel Xeon).", "PBEsol single point of a bulk crystal, in VASP, 2 runs (1 to 6 atoms): 5 to 424 s each on 16 vCPUs (AMD EPYC).", "RPBE bands of a film, in VASP (8 atoms): 1,400 s on 16 vCPUs (Intel Xeon).", "RPBE single point of a bulk crystal, in VASP, 2 runs (1 to 6 atoms): 37 to 441 s each on 16 vCPUs (AMD EPYC)."]}